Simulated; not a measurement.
{"formula": "Y2Ir3Al9", "space_group": "Cmcm", "property": "Bader charges", "method": {"name": "r²SCAN, with Bader's analysis of the density", "program": "our DFT code", "known_error": "In our tests on over 100 crystals, our DFT code's and VASP's mean charges of an element differed by 0.01 e in the median, and by about 0.3 e at most, in perchlorates, where our DFT code's match a calculation with all the electrons."}, "notes": ["Sites are numbered by element in the order of the structure's list, and are given only where an element's atoms differ by 0.05 e or more.", "A Bader charge is not an oxidation state: in a salt it's usually smaller, and in an alloy it also counts how the atoms share the space.", "Our own script averages the atoms' charges, and gives any maximum of the density on a bond between two like atoms of a non-metal or metalloid to those atoms.", "Electrons between the atoms, as in an electride, count as an atom's unless the density has a maximum there.", "The values leave out spin–orbit coupling."], "values": {"mean_charges_e": {"Y": 1.57, "Ir": -5.13, "Al": 1.36}, "charges_of_unlike_sites_e": {"Ir1": -5.19, "Ir2": -5.1, "Al1": 1.04, "Al2": 1.61, "Al3": 1.03, "Al4": 1.48}, "mean_basin_volumes_Å3": {"Y": 15.3, "Ir": 38.7, "Al": 9.5}}, "structure": {"cell": {"a": 12.979, "b": 7.57, "c": 9.437}, "sites": [["Y", "8g", 0.1616, 0.167, 0.25], ["Ir", "4a", 0, 0, 0], ["Ir", "8e", 0.328, 0, 0], ["Al", "4c", 0, 0.8699, 0.25], ["Al", "8f", 0, 0.3336, 0.0487], ["Al", "8g", 0.1043, 0.5562, 0.25], ["Al", "16h", 0.1669, 0.1684, 0.5736]], "relaxed_in": "r²SCAN", "starting_structure": "a calculated one from the Materials Project"}, "ground_state": {"method": "r²SCAN", "program": "our DFT code", "energy_above_hull_meV_per_atom": 0, "magnetic_order": "none"}, "run_times": {"this_property": ["Our DFT code, r²SCAN single point with Bader charges (28 atoms, 192 k-points): 35 s on 16 vCPUs (AMD EPYC)."]}}